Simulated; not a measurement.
{"formula": "Zr2RhSi", "space_group": "Pmc2_1", "property": "Bader charges", "method": {"name": "r²SCAN, with Bader's analysis of the density", "program": "our DFT code", "known_error": "In our tests on over 100 crystals, our DFT code's and VASP's mean charges of an element differed by 0.01 e in the median, and by about 0.3 e at most, in perchlorates, where our DFT code's match a calculation with all the electrons."}, "notes": ["Sites are numbered by element in the order of the structure's list, and are given only where an element's atoms differ by 0.05 e or more.", "A Bader charge is not an oxidation state: in a salt it's usually smaller, and in an alloy it also counts how the atoms share the space.", "Our own script averages the atoms' charges, and gives any maximum of the density on a bond between two like atoms of a non-metal or metalloid to those atoms.", "Electrons between the atoms, as in an electride, count as an atom's unless the density has a maximum there."], "structure": {"cell": {"a": 3.938, "b": 5.427, "c": 6.86}, "sites": [["Zr", "2a", 0, 0.1209, 0], ["Zr", "2b", 0.5, 0.3833, 0.3515], ["Rh", "2a", 0, 0.391, 0.6278], ["Si", "2b", 0.5, 0.1097, 0.7177]], "relaxed_in": "r²SCAN", "starting_structure": "a calculated one from the Open Quantum Materials Database"}, "values": {"mean_charges_e": {"Zr": 1.54, "Rh": -1.73, "Si": -1.35}, "charges_of_unlike_sites_e": {"Zr1": 1.5, "Zr2": 1.58}, "mean_basin_volumes_Å3": {"Zr": 14.6, "Rh": 22.9, "Si": 21.2}}, "ground_state": {"method": "r²SCAN", "program": "our DFT code", "energy_above_hull_meV_per_atom": 82, "magnetic_order": "none"}, "run_times": {"this_property": ["Our DFT code, r²SCAN single point with Bader charges (8 atoms, 630 k-points): 62 s on 4 vCPUs (Intel Xeon)."]}}